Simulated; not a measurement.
{"formula": "FeCl3", "space_group": "R-3", "property": "altermagnetism and spin splitting", "method": {"name": "r²SCAN+U+rVV10 (U = 2.5 eV on Fe)", "program": "dft", "known_error": "Its classing of a given order agreed with a second analysis for all 137 antiferromagnets in our tests, so it is as sure as the calculated order and structure."}, "notes": ["The remaining notes are on the crystal's structure and ground state.", "In our tests on five chlorides and bromides, the gap in r²SCAN with a U was up to 1.5 eV too narrow.", "r²SCAN+U+rVV10 can choose the wrong magnetic order, or give one to a crystal that really has none."], "values": {"is_altermagnet": false, "largest_spin_moment_within_a_sphere_μB": 4.06}, "measured": ["Measured: ordered moment 4.3 μB (for Fe, 4.2 K, neutron diffraction).", "Measured: ordered moment 4.3 μB (for Fe, 4.2 K)."], "structure": {"cell": {"a": 6.071, "c": 17.353}, "sites": [["Fe", "6c", 0, 0, 0.1665], ["Cl", "18f", 0.0006, 0.3556, 0.4212]], "relaxed_in": "r²SCAN+U+rVV10 (U = 2.5 eV on Fe)", "starting_structure": "a measured one from the Crystallography Open Database"}, "ground_state": {"method": "r²SCAN+U+rVV10", "program": "dft", "energy_above_hull_meV_per_atom": 0, "magnetic_order": "antiferromagnetic"}, "notes_on_the_results": {"notes": ["In the calculated order, spins are parallel out to 3.50 Å, and opposed in all of the Fe–Fe pairs at 5.78 Å and in none at 6.07 Å. The real crystal's pattern can be another.", "It isn't an altermagnet, since a translation takes one spin's atoms to the other's, which makes the two spins' bands the same at every k-point. None of the orders that were searched is one."]}}